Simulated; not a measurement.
{"material": "ZnO, as a (0001) film at +2% biaxial strain", "series": ["Wurtzites, in a cell of 48 formula units, as a film at +2% strain: the host changes", "ZnO, in a cell of 48 formula units, as a film: the strain changes"], "method": "Plane-wave PAW DFT in our DFT code, with static nuclei, in a neutral periodic cell of 48 formula units, Zn48O48. Structures were searched with the learned potential PET-MAD, which also proposed the steps, and relaxed on r²SCAN+rVV10's forces at the k-point (¼, ¼, ¼). Values in r²SCAN, PBEsol and LDA are each relaxed again in that functional, on its own lattice, and HSE06's are single points on the r²SCAN+rVV10 structures. Energies, gaps and charges are taken on four k-points that include Γ, after a search for lower electronic states, which also tries spin in the main method, and in the others if the gap is narrow. A gap is between the last filled and the first empty level there, a defect's included. The smooth cutoff is centred at 570 eV, or 510 eV in HSE06. The film is a bulk cell with no surfaces, whose plane is held at this strain from the same composition's stress-free wurtzite phase (positive is tensile). Its height is free. The RPA (with screening to 400 eV) is a single point on r²SCAN's orbitals, with the r²SCAN+rVV10 structures folded back to their small cells (8×8×5 k-points for 4 atoms). Coordinations are Hoppe's effective ones, with their weighted bond lengths. Uniform reversal is a climbing elastic band on which the columns of atoms along c are held in step. The atoms are otherwise free. A barrier is its top over the starting state. That top wasn't tested for a second unstable direction, so a lower way may lie beside it. The polarisation is half the charge that a reversal moves along c, by Berry phases. Those phases, and the images' and the reversed state's energies, are at (¼, ¼, ¼). The steepest slope is the field along c at which the band's own path would run downhill throughout. Nothing is relaxed in a field, so it only estimates the intrinsic coercive field. Real films switch by nuclei and moving walls, at lower fields. The free path holds no atoms, and its barrier depends on the cell's size. It was searched with PET-MAD, on which its way between the saddles rests. The other methods have only the saddle that is highest in the main one.", "known_errors": ["The checks against measurements give mean differences, for r²SCAN+rVV10 unless another method is named. Our marks were set beforehand. A value's is in brackets, and changes between compositions or stresses have to be within 50% of their size, with 80% going the right way.", "The polarisation, against the remanent one of AlScN, AlBN, AlYN, AlGdN, GaScN and ZnMgO films: 7% off on 15 values (mark 10%); the changes are 37% off; 6 of 6 go the right way. This met our marks.", "The steepest slope of a uniform reversal's energy against its polarisation, in stress-free cells, against alloy films' coercive fields: 4.0 times as large on 9 values (mark 50%). This missed our marks. In clamped AlScN it's 6 times. Films switch by nuclei and moving walls.", "That slope's relative changes, against those of coercive fields: the changes are 39% off; 12 of 14 go the right way. This met our marks.", "Barriers have no measured values. Other dopants weren't checked, nor the effects of vacancies.", "VASP's r²SCAN+rVV10 differs by 1% on 6 barriers (of 228 meV per formula unit on average).", "In undoped crystals, on 24 barriers (of 409 meV per formula unit on average), the differences from the RPA are 3% for r²SCAN+rVV10, 4% for r²SCAN, 8% for PBEsol, 4% for LDA and 2% for HSE06.", "The free path is searched twice, the second time harder, and the lower sound one is kept. ", "Our DFT code warns that the Berry phases' mesh is coarse, but 2×2×4 k-points changed 7 polarisations by 0.2% at most.", "Another quasi-random arrangement of the dopants changed 12 uniform barriers by 4% on average, and 19 meV per formula unit at most."], "starting_state": {"r²SCAN+rVV10": {"a_A": 3.29, "c_A": 5.083, "c_over_a": 1.545, "mean_u": 0.3909, "least_and_most_buckling_of_a_column_A": [0.55, 0.55], "volume_per_cation_site_A3": 23.82, "by_element": {"Zn": {"coordination": 4.0, "bond_A": 1.981, "bader_charge_e": 1.29}, "O": {"coordination": 4.0, "bond_A": 1.981, "bader_charge_e": -1.29}}, "mean_stress_in_the_plane_GPa": 4.2}, "gap_eV": {"r²SCAN+rVV10": 1.23, "HSE06": 2.57}}, "uniform_reversal": {"by the layered hexagonal structure": {"motion": "Each buckled layer flattens, and buckles the other way.", "barrier_meV_per_formula_unit": {"r²SCAN+rVV10": 150.6, "r²SCAN": 154.7, "PBEsol": 155.8, "LDA": 166.5, "HSE06": 190.6, "RPA@r²SCAN": 172.6}, "polarisation_uC_per_cm2": {"r²SCAN+rVV10": 76.7, "r²SCAN": 76.2, "PBEsol": 77.3, "LDA": 79.4}, "steepest_slope_as_a_field_there_and_back_MV_per_cm": {"r²SCAN+rVV10": [19.0, 19.0], "r²SCAN": [19.0, 19.2], "PBEsol": [19.2, 19.1], "LDA": [20.7, 20.7]}, "reversed_state's_energy_meV_per_formula_unit": {"r²SCAN+rVV10": 0.0, "r²SCAN": 0.0, "PBEsol": 0.0, "LDA": 0.0}, "r²SCAN+rVV10": {"anions'_mean_travel_against_the_cations_A": 1.109, "effective_charge_of_an_anion_over_that_travel_e": -2.05, "images": {"charge_switched_uC_per_cm2": [0.0, 6.6, 15.5, 27.8, 43.4, 60.0, 76.6, 93.6, 110.1, 125.4, 137.7, 146.7, 153.3], "energy_meV_per_formula_unit": [0.0, 8.4, 31.3, 65.8, 106.8, 139.0, 150.9, 138.7, 106.3, 66.1, 31.6, 8.4, 0.0], "largest_force_left_eV_per_A": 0.04}}, "top": {"r²SCAN+rVV10": {"a_A": 3.29, "c_A": 4.678, "c_over_a": 1.422, "mean_u": 0.5, "least_and_most_buckling_of_a_column_A": [0.0, 0.0], "volume_per_cation_site_A3": 21.93, "by_element": {"Zn": {"coordination": 3.5, "bond_A": 1.928, "bader_charge_e": 1.31}, "O": {"coordination": 3.5, "bond_A": 1.928, "bader_charge_e": -1.31}}, "mean_stress_in_the_plane_GPa": -12.0}, "gap_eV": {"r²SCAN+rVV10": 1.46, "HSE06": 2.86}}}}, "lowest_free_path_found": {"search": "PET-MAD relaxed 10 paths, towards 1 reversed state. The one that was kept, by its r²SCAN+rVV10 top, began as the route by the layered hexagonal structure, taken by single columns. It has 16 high summits in PET-MAD, of which r²SCAN+rVV10 refined 1.", "barrier_meV_per_formula_unit": {"r²SCAN+rVV10": 57.9, "r²SCAN": 53.9, "PBEsol": 52.3, "LDA": 58.6, "HSE06": 53.5}, "r²SCAN+rVV10": {"barrier_eV_per_cell": 2.78, "barrier_over_the_lowest_uniform_one": 0.38, "columns_at_the_top": {"under a fifth of the way": 17, "on their way": 1, "over four fifths of the way": 6}}, "top": {"r²SCAN+rVV10": {"a_A": 3.29, "c_A": 5.117, "c_over_a": 1.555, "mean_u": 0.4458, "least_and_most_buckling_of_a_column_A": [-0.52, 0.58], "volume_per_cation_site_A3": 23.98, "by_element": {"Zn": {"coordination": 3.9, "bond_A": 1.971, "bader_charge_e": 1.29}, "O": {"coordination": 3.9, "bond_A": 1.971, "bader_charge_e": -1.29}}, "mean_stress_in_the_plane_GPa": 2.2}, "gap_eV": {"r²SCAN+rVV10": 1.24, "HSE06": 2.6}}}, "changes": {"from": "ZnO, as a (0001) film at 0% biaxial strain", "the barrier to uniform reversal by the layered hexagonal structure, in meV per formula unit": {"r²SCAN+rVV10": -100.9, "r²SCAN": -94.4, "PBEsol": -91.2, "LDA": -102.3, "HSE06": -95.7, "RPA@r²SCAN": -105.5, "methods_agree_on_the_sign": "yes"}, "the barrier on the lowest free path found, in meV per formula unit": {"r²SCAN+rVV10": -11.6, "r²SCAN": -9.8, "PBEsol": -9.1, "LDA": -10.8, "HSE06": -6.9, "methods_agree_on_the_sign": "yes"}, "the polarisation that reverses by the layered hexagonal structure, in μC/cm²": {"r²SCAN+rVV10": -8.8, "r²SCAN": -8.7, "PBEsol": -8.3, "LDA": -8.7, "methods_agree_on_the_sign": "yes"}}, "r²SCAN+rVV10_structure_at_the_top_by_the_layered_hexagonal_structure": {"cell_A": [[9.87, 0.0, 0.0], [0.0, 11.397, 0.0], [0.0, 0.0, 9.357]], "fractional_positions": {"Zn": "0.0000 0.0000 0.9727; 0.1667 0.2500 0.9727; 0.0000 0.1667 0.2227; 0.1667 0.4167 0.2227; 0.0000 0.0000 0.4727; 0.1667 0.2500 0.4727; 0.0000 0.1667 0.7227; 0.1667 0.4167 0.7227; 0.0000 0.5000 0.9727; 0.1667 0.7500 0.9727; 0.0000 0.6667 0.2227; 0.1667 0.9167 0.2227; 0.0000 0.5000 0.4727; 0.1667 0.7500 0.4727; 0.0000 0.6667 0.7227; 0.1667 0.9167 0.7227; 0.3333 0.0000 0.9727; 0.5000 0.2500 0.9727; 0.3333 0.1667 0.2227; 0.5000 0.4167 0.2227; 0.3333 0.0000 0.4727; 0.5000 0.2500 0.4727; 0.3333 0.1667 0.7227; 0.5000 0.4167 0.7227; 0.3333 0.5000 0.9727; 0.5000 0.7500 0.9727; 0.3333 0.6667 0.2227; 0.5000 0.9167 0.2227; 0.3333 0.5000 0.4727; 0.5000 0.7500 0.4727; 0.3333 0.6667 0.7227; 0.5000 0.9167 0.7227; 0.6667 0.0000 0.9727; 0.8333 0.2500 0.9727; 0.6667 0.1667 0.2227; 0.8333 0.4167 0.2227; 0.6667 0.0000 0.4727; 0.8333 0.2500 0.4727; 0.6667 0.1667 0.7227; 0.8333 0.4167 0.7227; 0.6667 0.5000 0.9727; 0.8333 0.7500 0.9727; 0.6667 0.6667 0.2227; 0.8333 0.9167 0.2227; 0.6667 0.5000 0.4727; 0.8334 0.7500 0.4727; 0.6667 0.6667 0.7227; 0.8333 0.9167 0.7227", "O": "0.0000 0.0000 0.2227; 0.1667 0.2500 0.2227; 0.0000 0.1667 0.4727; 0.1666 0.4167 0.4727; 0.0000 0.0000 0.7227; 0.1667 0.2500 0.7227; 0.0000 0.1667 0.9727; 0.1666 0.4167 0.9727; 0.0000 0.5000 0.2227; 0.1667 0.7500 0.2227; 0.0000 0.6667 0.4727; 0.1666 0.9167 0.4727; 0.0000 0.5000 0.7227; 0.1667 0.7500 0.7227; 0.0000 0.6667 0.9727; 0.1666 0.9167 0.9727; 0.3334 0.0000 0.2227; 0.5000 0.2500 0.2227; 0.3333 0.1667 0.4727; 0.5000 0.4167 0.4727; 0.3334 0.0000 0.7227; 0.5000 0.2500 0.7227; 0.3333 0.1667 0.9727; 0.5000 0.4167 0.9727; 0.3334 0.5000 0.2227; 0.5000 0.7500 0.2227; 0.3333 0.6667 0.4727; 0.5000 0.9167 0.4727; 0.3334 0.5000 0.7227; 0.5000 0.7500 0.7227; 0.3333 0.6667 0.9727; 0.5000 0.9167 0.9727; 0.6667 0.0000 0.2227; 0.8334 0.2500 0.2227; 0.6666 0.1667 0.4727; 0.8333 0.4167 0.4727; 0.6667 0.0000 0.7227; 0.8334 0.2500 0.7227; 0.6666 0.1667 0.9727; 0.8333 0.4167 0.9727; 0.6667 0.5000 0.2227; 0.8334 0.7500 0.2227; 0.6666 0.6667 0.4727; 0.8333 0.9167 0.4727; 0.6667 0.5000 0.7227; 0.8334 0.7500 0.7227; 0.6666 0.6667 0.9727; 0.8333 0.9167 0.9727"}}, "run_times": ["one route's r²SCAN+rVV10 relaxations and elastic bands in our DFT code, with starts and steps from PET-MAD (96 atoms): 565 s on 4 vCPUs (AMD EPYC).", "a search for paths with PET-MAD, and its r²SCAN+rVV10 saddles in our DFT code (96 atoms): 1,357 s on 8 vCPUs (AMD EPYC).", "a search for paths with PET-MAD, and its r²SCAN+rVV10 saddles in our DFT code (96 atoms): 2,902 s on 16 vCPUs (AMD EPYC).", "r²SCAN+rVV10 single points in our DFT code, with a search for lower electronic states and Bader charges (96 atoms): 248 s on 8 vCPUs (AMD EPYC).", "the phases, bands and saddle relaxed again in r²SCAN, in our DFT code, with steps from PET-MAD (96 atoms): 733 s on 4 vCPUs (AMD EPYC).", "r²SCAN single points in our DFT code, with a search for lower electronic states (96 atoms): 33 s on 16 vCPUs (AMD EPYC).", "the phases, bands and saddle relaxed again in PBEsol, in our DFT code, with steps from PET-MAD (96 atoms): 531 s on 4 vCPUs (AMD EPYC).", "PBEsol single points in our DFT code, with a search for lower electronic states (96 atoms): 73 s on 8 vCPUs (AMD EPYC).", "the phases, bands and saddle relaxed again in LDA, in our DFT code, with steps from PET-MAD (96 atoms): 481 s on 4 vCPUs (AMD EPYC).", "LDA single points in our DFT code, with a search for lower electronic states (96 atoms): 47 s on 8 vCPUs (AMD EPYC).", "HSE06 single points in our DFT code, with a search for lower electronic states (96 atoms): 32 s on one H200.", "single point with r²SCAN, then the RPA, in our DFT code (4 atoms): 12 s on one H100.", "single point with r²SCAN, then the RPA, in our DFT code, 2 runs (4 atoms): 13 to 14 s each on one H200.", "r²SCAN+rVV10 single points in our DFT code, with a search for lower electronic states and Berry phases (96 atoms): 127 s on 8 vCPUs (AMD EPYC).", "r²SCAN single points in our DFT code, with a search for lower electronic states and Berry phases (96 atoms): 69 s on 16 vCPUs (AMD EPYC).", "PBEsol single points in our DFT code, with a search for lower electronic states and Berry phases (96 atoms): 99 s on 8 vCPUs (AMD EPYC).", "LDA single points in our DFT code, with a search for lower electronic states and Berry phases (96 atoms): 89 s on 8 vCPUs (AMD EPYC)."]}